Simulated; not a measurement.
{"formula": "CsCeAuSe3", "space_group": "Cmcm", "property": "relaxed structure and formation energy", "method": {"name": "r²SCAN+rVV10", "program": "dft", "known_error": "On compounds with a large volume per atom in our tests, it missed measured formation enthalpies by 0.06 eV per atom and volumes by 1.7% on average. Its competing phases and elements may have used any of our builds. Put on one zero, their energies agreed within 0.13 meV per atom in nine of ten, but about one magnetic run in fifty ended in another state."}, "notes": ["A learned potential took the relaxation's first steps, and DFT finished it. No distortion of lower symmetry was looked for, except any that an order of spins or orbitals brings, so the crystal may be unstable against one.", "The values with spin–orbit coupling rest on a further run, with no atom moved. All the others leave it out.", "The hull is built from a list of measured and predicted phases of these elements, in the same method. Most of those were relaxed by a learned potential and then loosely by DFT, which in a few left the potential's cell as it was.", "In our tests the cohesive energies of 22 transition metals missed by 0.4 eV per atom on average, and a compound carries its elements' errors in proportion.", "A label such as Se1 counts that element's sites, in the structure's order.", "The formation energy is relative to bcc Cs, fcc Ce, fcc Au and trigonal Se.", "Our list of phases has no other structure of this formula, so none was compared.", "r²SCAN leaves the 4f electron of trivalent Ce at the Fermi level, which can make an insulator a metal. A partly filled 4f shell has several states in r²SCAN, and a calculation can end in one that is up to 0.1 eV per atom above the lowest.", "With spin–orbit coupling a gap in r²SCAN+rVV10 is usually too narrow, so it needn't be nearer the real one than the gap without."], "caution": "Some of these results are doubtful; see the notes after them.", "values": {"formation_energy_eV_per_atom": -1.419, "energy_above_hull_meV_per_atom": 0, "cohesive_energy_eV_per_atom": 4.26, "band_gap_eV": 0.71, "gap_is_direct": false, "least_direct_gap_eV": 0.72, "density_g_per_cm3": 6.55, "volume_Å3_per_atom": 29.85, "magnetic_order": "none", "formation_energy_with_spin_orbit_eV_per_atom": -1.421, "band_gap_with_spin_orbit_eV": 0.57, "least_direct_gap_with_spin_orbit_eV": 0.63, "dimensions_of_bonding": 3, "is_polar": false, "nearest_neighbours_Å": {"Au–Se": 2.56, "Ce–Se": 2.87, "Cs–Se": 3.58}, "neighbours": {"Cs": "8 Se (2 at 3.58, 4 at 3.71 and 2 at 3.72 Å)", "Ce": "6 Se (2 at 2.87 and 4 at 2.89 Å) and 4 Au at 3.49 Å [CeSe₆ octahedron, angles 86 to 94°]", "Au": "4 Se (2 at 2.56 and 2 at 2.67 Å) and 4 Ce at 3.49 Å [AuSe₄ tetrahedron, angles 105 to 122°]", "Se1": "2 Au at 2.67 Å, 2 Ce at 2.87 Å and 2 Cs at 3.58 Å", "Se2": "1 Au at 2.56 Å, 2 Ce at 2.89 Å and 3 Cs (2 at 3.71 and 1 at 3.72 Å)"}, "shortest_distances_of_other_pairs_Å": {"Cs–Au": 3.94}, "lowest_mixture_of_other_formulas": [{"formula": "CsCe2Se6", "space_group": "Immm", "share_of_atoms": 0.375, "formation_energy_eV_per_atom": -1.599, "structure_is_by_analogy": true}, {"formula": "CsCeSe2", "space_group": "R-3m", "share_of_atoms": 0.333, "formation_energy_eV_per_atom": -2.023, "structure_is_by_analogy": true}, {"formula": "CsAu3Se2", "space_group": "P-3m1", "share_of_atoms": 0.25, "formation_energy_eV_per_atom": -0.477, "structure_is_from": "the Materials Project"}, {"formula": "Au", "share_of_atoms": 0.042}], "energy_above_that_mixture_meV_per_atom": -25}, "structure": {"cell": {"a": 4.229, "b": 15.69, "c": 10.799}, "sites": [["Cs", "4c", 0, 0.2539, 0.25], ["Ce", "4a", 0, 0, 0], ["Au", "4c", 0, 0.5424, 0.25], ["Se", "4c", 0, 0.9384, 0.25], ["Se", "8f", 0, 0.378, 0.5431]], "relaxed_in": "r²SCAN+rVV10", "before_relaxation": {"source": "a calculated one, made by putting other elements into a structure from the Materials Project or the Crystallography Open Database and relaxing it with the learned potential PET-OMat", "space_group": "Cmcm", "cell": {"a": 4.305, "b": 16.202, "c": 10.883}, "sites": [["Cs", "4c", 0, 0.2521, 0.25], ["Ce", "4a", 0, 0, 0], ["Au", "4c", 0, 0.5399, 0.25], ["Se", "4c", 0, 0.9397, 0.25], ["Se", "8f", 0, 0.3829, 0.5431]]}}, "notes_on_the_results": {"notes": ["Through its 6 Se, Ce shares edges with 2 Ce and 4 Au, and corners with 2 Ce (Ce–Se–Ce 141°). Through its 4 Se, Au shares edges with 4 Ce, and corners with 2 Au (Au–Se–Au 105°). That count leaves out Cs.", "The relaxed crystal is itself among the listed phases, one built by analogy with a form of CsAuUSe₃.", "No moments survive from a start with parallel spins.", "The band gap is indirect, from Γ to the zone-boundary point k = (0.5, 0.5, 0). The least direct gap lies at the zone-boundary point k = (0, 1, 0). Here k is in the reciprocal axes of the conventional cell.", "At its size, the gap in r²SCAN+rVV10 is typically 20 to 40% too narrow, by our tests, and can be under half the real one.", "Its Ce comes out tetravalent, with no moment, which is doubtful in a compound without N, O, F or Cl: in our tests Ce was trivalent in all 30 such compounds that had a gap and a measured structure, though most of their formulas ask for that. So the real crystal, if it exists, may have moments on Ce, and then a narrower gap or none, whatever the method's usual error."]}, "run_times": {"relaxation_and_ground_state": ["r²SCAN+rVV10 single point, 3 runs (12 atoms): from 18 s (48 k-points, spin-polarised) to 36 s (120 k-points) on 4 vCPUs, summing to 73 s.", "r²SCAN+rVV10 single point (12 atoms, 160 k-points): 6 s on 16 vCPUs (AMD EPYC).", "r²SCAN+rVV10 relaxation (12 atoms, 81 k-points, 6 steps): 22 s on 16 vCPUs (Intel Xeon).", "r²SCAN+rVV10 single point with band energies (12 atoms, 81 k-points, bands at 72 k-points): 14 s on 16 vCPUs (AMD EPYC).", "r²SCAN+rVV10 single point with band energies (12 atoms, 81 k-points, bands at 15 k-points): 32 s on 4 vCPUs (Intel Xeon).", "r²SCAN+rVV10+SOC single point with band energies, 2 runs (12 atoms, 48 k-points): 10 s (bands at 10 k-points) and 33 s (with a search for the band edges over many further k-points) on 16 vCPUs.", "Together these used 30 vCPU-minutes."]}}